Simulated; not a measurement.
{"what": "The passage of one Zr atom through monolayer 1H-NbS₂ with two S vacancies, one in each face and as close as they can be.", "series": ["Metals through monolayer 1H-NbS₂ with two S vacancies, one in each face and as close as they can be (the metal changes)", "Zr through openings in monolayer 1H-NbS₂ (the opening changes)", "Zr through sheets with two chalcogen vacancies, one in each face and as close as they can be (the sheet changes)"], "method": "Plane-wave PAW DFT in our DFT code, with a smooth cutoff about 330 eV, Gaussian smearing of 0.1 eV, a dipole correction and a search for lower electronic states at each minimum and top. Structures, and every value that names no other method, are from rev-vdW-DF2 on a shifted 2×2 k-mesh, at its own lattice constant. The values of r²SCAN+rVV10, RPBE are single points at those structures, and not their own minima or saddles. RPBE has no dispersion. In our tests r²SCAN+rVV10 made cells of this sheet magnetic with no guest, which is probably false and makes that method's values noisy. Each value under energies includes the change that rev-vdW-DF2 gave on a shifted 4×4 k-mesh. The periodic cell is neutral, with one guest, and the sheet free-standing, with no substrate, metal film or field. Energies are static, with no zero-point or thermal terms, and with collinear spin and no spin–orbit coupling.", "search": "The learned potential PET-MAD-S 1.6 proposed the structures: it dropped the atom on up to ten spots of each face (or of one, where they're alike) and put it at 16 random places in the sheet, all within 2.5 Å of the defect's middle, and relaxed 14 ways through, of which 2 had their minima relaxed in DFT. The minima and tops given here were then relaxed in rev-vdW-DF2, with every atom free and the cell fixed, the tops by a climbing elastic band. The atom was also dropped into the widest channel in rev-vdW-DF2 itself. The path is the lowest over all those hops, which may be joined through copies by symmetry. Hops that looked far lower than the highest weren't climbed. No path was tried on which the atom stays behind in place of one of the sheet's, so a lower route may exist.", "lab_check": "The barriers are unchecked, as we found no measured one for a metal's passage through a known opening. Against related measurements, mostly on supported sheets or bulk crystals, r²SCAN+rVV10 missed two of our marks. Taking a top under the free atom's energy plus 0.3 eV as passable, it gave 4 of 5 reported outcomes (3 of them inferred with DFT's help), but not the only one that was blocked, Au at bilayer silica. For K on graphene it gave a binding 46% (0.46 eV) stronger, and a height just over 7% lower, than those on graphite, against marks of 25% and 7%. It met our marks on 6 bond lengths in graphene's holes (1.2% off on average; 4 are EXAFS fits of N-doped carbon powders) and on adatoms' sites and magnetism (5 of 6 right, but not Co's site).", "known_errors": "The search can miss a lower path or minimum. A second one, with other random starts and twice the effort, moved 5 of 58 random cases' barriers by over 0.1 eV: one down by 0.4 eV (53%), and four up by 8 to 14%. Another learned potential led DFT to a barrier over 0.1 eV lower in 2 of 27 (by 4 to 5%), and to such a deeper minimum in 1 of 28 (by 7% of its binding). Cells about twice as large moved 10 barriers by 0.05 eV on average (1.5% of their mean, but 45% of the smallest), and their binding energies by up to 7%, though the cases that depend most on the k-mesh weren't among them. In 4 cases VASP, on the same structures, differed by up to 0.02 eV in the barrier (at most 8%) and up to 0.13 eV in the binding energy (29% of that one).", "definitions": "A minimum counts if the guest has pulled none of the sheet's atoms from its place and lies within 3.3 Å of the defect's axis, or else only where no other was found. A landing is the lowest such one that an atom dropped from that side relaxed into, which can lie within the sheet, or at which the proposed paths stopped at over 2.1 Å from the middle on that side, if the way from there has the same top. A barrier is the path's top over that landing, so it leaves out the energy to get away again afterwards. The binding energy is the free atom's and the empty sheet's, less that of the deepest minimum that counts, which needn't lie on the path. A height is over the sheet's middle plane, as that lies about the atom. The solid metal is hcp Zr.", "empty_sheet": {"cell": "Nb16S30", "unstrained_lattice_constant_A": 3.332, "faces_are_alike": true, "widest_straight_channel_radius_to_the_nuclei_A": 1.89, "cell_moment_muB": {"rev-vdW-DF2": 0.0, "r²SCAN+rVV10": 1.86, "RPBE": 0.59}, "work_function_of_the_upper_face_eV": 6.1, "about": "This is the lowest form that was found from starts near the plain cut. One whose atoms have hopped to other sites could be lower.", "largest_move_as_the_opening_relaxed_A": 0.08}, "free_atom_moment_muB": {"rev-vdW-DF2": 2.0, "r²SCAN+rVV10": 4.0, "RPBE": 2.0}, "energies": {"barrier_from_above_eV": {"rev-vdW-DF2": 1.79, "r²SCAN+rVV10": 1.9, "RPBE": 1.92}, "binding_energy_eV": {"rev-vdW-DF2": 7.47, "r²SCAN+rVV10": 7.09, "RPBE": 6.62}, "top_over_the_free_atom_eV": {"rev-vdW-DF2": -5.68, "r²SCAN+rVV10": -5.19, "RPBE": -4.7}, "deepest_minimum_over_the_solid_metal_eV": {"rev-vdW-DF2": -1.12}, "top_over_the_solid_metal_eV": {"rev-vdW-DF2": 0.67}, "deepest_minimum_over_an_adatom_on_the_perfect_sheet_eV": {"rev-vdW-DF2": 0.55, "r²SCAN+rVV10": 0.19, "RPBE": 0.49}, "top_over_an_adatom_on_the_perfect_sheet_eV": {"rev-vdW-DF2": 2.34, "r²SCAN+rVV10": 2.09, "RPBE": 2.41}}, "agreement": {"barrier_from_above": "The 3 functionals span 0.13 eV (7% of rev-vdW-DF2's value), and agree on the sign.", "binding_energy": "The 3 functionals span 0.85 eV (11% of rev-vdW-DF2's value), and agree on the sign.", "top_over_the_free_atom": "The 3 functionals span 0.98 eV (17% of rev-vdW-DF2's value), and agree on the sign."}, "rates": {"about": "log₁₀ of the passages a second of an atom at the upper landing, by Arrhenius's law with an assumed, and not calculated, attempt frequency of 10¹³ per second. It leaves out getting away on the far side, and the atom's leaving by easier ways.", "at_100_C": {"rev-vdW-DF2": -11.2, "r²SCAN+rVV10": -12.7, "RPBE": -12.9, "spread_in_decades": 1.8}, "at_400_C": {"rev-vdW-DF2": -0.4, "r²SCAN+rVV10": -1.2, "RPBE": -1.4, "spread_in_decades": 1.0}}, "landing_from_above": {"height_A": 2.2, "nearest_neighbours_A": {"S": [2.43, 2.44], "Nb": [2.8, 2.82, 3.4]}, "guest_hirshfeld_moment_muB": 0.0, "guest_bader_charge_e": 1.19, "largest_move_of_a_sheet_atom_A": 0.12, "cell_moment_muB": {"rev-vdW-DF2": 0.0, "r²SCAN+rVV10": 1.86, "RPBE": 1.01}, "work_function_of_the_upper_face_eV": 5.36}, "top_of_the_path": {"height_A": -0.55, "nearest_neighbours_A": {"S": [2.49, 2.5, 2.57, 2.63], "Nb": [2.75, 2.8, 2.98, 3.28]}, "guest_hirshfeld_moment_muB": 0.0, "guest_bader_charge_e": 1.41, "sheet_bonds_opened": ["Nb–S from 2.53 to 4.89 Å"], "sheet_bonds_made": ["Nb–S from 4.16 to 2.44 Å", "Nb–S from 4.10 to 2.67 Å"], "largest_move_of_a_sheet_atom_A": 1.72, "cell_moment_muB": {"rev-vdW-DF2": 0.0, "r²SCAN+rVV10": 1.78, "RPBE": 0.67}, "work_function_of_the_upper_face_eV": 5.74, "energy_of_bending_the_sheet_alone_eV": 2.6}, "lower_minimum_with_an_atom_of_the_sheet_out_of_its_place": {"under_the_deepest_that_counts_eV": 0.61, "height_A": -2.53, "from_the_axis_A": 1.83, "nearest_neighbours_A": {"S": [2.35, 2.35, 2.36], "Nb": [3.14, 3.14, 3.2]}, "sheet_bonds_opened": ["Nb–S from 2.49 to 4.08 Å", "Nb–S from 2.54 to 5.40 Å"], "sheet_bonds_made": ["Nb–S from 5.22 to 2.56 Å", "Nb–S from 4.09 to 2.52 Å"]}, "path": {"about": "From above to below, in rev-vdW-DF2, without the finer mesh. Energies count from the landing from above, and the images' include the smearing's entropy.", "steps": [{"minimum_eV": 0.0, "height_A": 2.2, "nearest_neighbours_A": {"S": [2.43, 2.44], "Nb": [2.8, 2.82, 3.4]}}, {"hop": "climbed", "top_eV": 1.73, "images_height_A": [2.2, 2.1, 1.92, 1.87, 1.77, 1.53, 1.12, 1.06], "images_eV": [0.01, 0.17, 0.35, 0.88, 1.32, 1.74, 0.84, 0.73], "images_cell_moment_muB": [0, 0, 0, 0, 0, 0, 0, 0]}, {"minimum_eV": 0.69, "height_A": 1.06, "nearest_neighbours_A": {"S": [2.42, 2.48, 2.57], "Nb": [3.11, 3.19, 3.2, 3.42]}}, {"hop": "climbed", "top_eV": 0.99, "images_height_A": [1.06, 0.99, 0.86, 0.79, 0.91, 0.98, 1.03], "images_eV": [0.73, 1.02, 0.62, 0.22, 0.16, 0.01, -0.08], "images_cell_moment_muB": [0, 0, 0, 0, 0, 0, 0]}, {"minimum_eV": -0.1, "height_A": 1.03, "nearest_neighbours_A": {"S": [2.38, 2.53, 2.6, 2.65, 2.82], "Nb": [2.88, 3.05, 3.23, 3.41]}}, {"hop": "climbed", "top_eV": 1.83, "images_height_A": [1.03, 0.85, 0.4, -0.01, -0.55, -1.32, -1.57, -1.84, -1.92], "images_eV": [-0.08, 0.17, 0.69, 1.64, 1.85, 1.1, 0.76, 1.17, 0.92], "images_cell_moment_muB": [0, 0, 0, 0, 0, 0, 0, 0, 0], "its_dips_relaxed": [{"minimum_eV": 0.72, "height_A": -1.58, "nearest_neighbours_A": {"S": [2.47, 2.52, 2.54, 2.63], "Nb": [2.8, 3.04, 3.33, 3.55]}}]}, {"minimum_eV": 0.89, "height_A": -1.92, "nearest_neighbours_A": {"S": [2.46, 2.48, 2.57], "Nb": [2.82, 2.97, 3.38, 3.48]}}, {"hop": "climbed", "top_eV": 0.92, "images_height_A": [-1.92, -1.92, -2.0, -2.04, -2.16, -2.21, -2.21, -2.2, -2.2], "images_eV": [0.92, 0.94, 0.65, 0.52, 0.35, 0.39, 0.42, 0.19, 0.01], "images_cell_moment_muB": [0, 0, 0, 0, 0, 0, 0, 0, 0], "its_dips_relaxed": [{"minimum_eV": 0.27, "height_A": -2.18, "nearest_neighbours_A": {"S": [2.46, 2.51, 2.61, 2.82], "Nb": [2.78, 2.85, 3.5]}}]}, {"minimum_eV": 0.0, "height_A": -2.2, "nearest_neighbours_A": {"S": [2.43, 2.44], "Nb": [2.8, 2.82, 3.4]}}], "crosses_this_far_from_the_axis_A": 1.3, "higher_paths_tops_eV": [2.3]}, "structures": {"about": "Cartesian positions in Å, from rev-vdW-DF2, of the guest and of 24 of the sheet's atoms about its way.", "cell": [[13.329, 0.0, 0.0], [-6.664, 11.543, 0.0], [0.0, 0.0, 17.0]], "empty": ["Nb -1.64 0.95 0.00", "Nb -3.34 3.89 0.00", "S -1.66 2.81 1.55", "S -1.66 2.81 -1.55", "Nb 0.00 -1.89 0.00", "S 1.60 -2.84 1.55", "S 1.60 -2.84 -1.55", "Nb 1.64 0.94 0.00", "S 3.26 0.03 1.55", "S 3.26 0.03 -1.55", "Nb -0.01 3.82 0.00", "S 1.65 2.81 1.55", "S 1.65 2.81 -1.55", "S 0.00 5.76 1.56", "S 0.00 5.76 -1.56", "Nb 3.32 -1.92 0.00", "Nb 5.05 0.94 0.00", "Nb 3.34 3.89 0.00", "Nb -5.04 0.94 0.00", "S -3.26 0.03 1.55", "S -3.26 0.03 -1.55", "Nb -3.31 -1.91 0.00", "S -1.61 -2.84 1.55", "S -1.61 -2.84 -1.55"], "landing_from_above": ["Zr -0.03 1.19 2.19", "Nb -1.61 0.92 -0.11", "Nb -3.37 3.88 -0.01", "S -1.72 2.83 1.61", "S -1.65 2.86 -1.55", "Nb 0.00 -1.87 -0.08", "S 1.60 -2.81 1.52", "S 1.62 -2.86 -1.59", "Nb 1.60 0.91 -0.09", "S 3.18 -0.01 1.57", "S 3.31 0.01 -1.59", "Nb 0.01 3.83 0.04", "S 1.70 2.82 1.63", "S 1.65 2.85 -1.55", "S 0.00 5.74 1.59", "S 0.00 5.74 -1.53", "Nb 3.29 -1.90 -0.02", "Nb 4.97 0.94 0.02", "Nb 3.34 3.88 0.01", "Nb -4.96 0.95 0.02", "S -3.16 -0.01 1.56", "S -3.32 0.00 -1.60", "Nb -3.27 -1.91 -0.02", "S -1.59 -2.81 1.53", "S -1.62 -2.86 -1.59"], "top_of_the_path": ["Zr -0.30 1.19 -0.75", "Nb -3.10 1.23 -0.88", "Nb -3.28 4.06 0.12", "S -1.67 2.32 1.02", "S -1.74 3.11 -1.82", "Nb -0.07 -2.06 -0.35", "S 1.51 -2.72 1.43", "S 1.72 -2.88 -1.68", "Nb 2.23 1.01 0.31", "S 3.44 -0.19 1.89", "S 3.46 0.03 -1.50", "Nb -0.08 4.09 -0.06", "S 1.43 2.87 1.60", "S 1.56 2.78 -1.52", "S -0.03 5.85 1.55", "S -0.01 5.86 -1.66", "Nb 3.36 -1.95 0.01", "Nb 5.03 1.00 0.23", "Nb 3.31 3.81 0.07", "Nb -5.35 1.28 0.83", "S -3.43 -0.07 1.12", "S -1.70 -0.56 -1.84", "Nb -3.27 -2.06 -0.37", "S -1.63 -2.78 1.35", "S -1.66 -3.33 -1.82"]}, "run_times": ["relaxation with rev-vdW-DF2 in our DFT code (3 atoms): 11 s on 8 vCPUs (AMD EPYC).", "starting structures, relaxed by the learned potential PET-MAD-S 1.6 (46 atoms): 42 s on 4 vCPUs (AMD EPYC).", "rev-vdW-DF2 relaxations in our DFT code, with searches for lower electronic states, 28 runs (46 to 47 atoms): 75 to 630 s each on 16 vCPUs (AMD EPYC, Intel Xeon).", "a search for resting places and paths, by the learned potential PET-MAD-S 1.6 (47 atoms): 1,310 s on 8 vCPUs (AMD EPYC).", "rev-vdW-DF2 climbing elastic band in our DFT code, with a search for lower electronic states at its top, 7 runs (47 atoms): 224 to 1,023 s each on 16 vCPUs (AMD EPYC, Intel Xeon).", "single points in our DFT code, with searches for lower electronic states, by rev-vdW-DF2, r²SCAN+rVV10, RPBE, 4 runs (1 to 47 atoms): 58 to 1,827 s each on 16 vCPUs (AMD EPYC, Intel Xeon).", "single points in our DFT code, with searches for lower electronic states, by rev-vdW-DF2 (46 atoms): 143 s on 16 vCPUs (Intel Xeon).", "rev-vdW-DF2 single points of the free atom in our DFT code, from 2 starts of its spin, with searches for lower electronic states (1 atoms): 64 s on 8 vCPUs (AMD EPYC).", "r²SCAN+rVV10 single points of the free atom in our DFT code, from 2 starts of its spin, with searches for lower electronic states (1 atoms): 160 s on 8 vCPUs (Intel Xeon).", "RPBE single points of the free atom in our DFT code, from 2 starts of its spin, with searches for lower electronic states (1 atoms): 135 s on 8 vCPUs (Intel Xeon).", "rev-vdW-DF2 relaxation of the solid metal in our DFT code (2 atoms): 14 s on 8 vCPUs (AMD EPYC)."]}